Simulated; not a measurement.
{"formula": "ScPdBi", "space_group": "F-43m", "property": "Seebeck coefficient against doping and temperature", "of": {"carriers": "holes"}, "method": {"name": "Boltzmann equation at a constant relaxation time, on HSE06's bands with spin–orbit coupling, as our own script fitted them to its levels and r²SCAN's", "program": "The DFT code and BoltzTraP2 26.3.1", "known_error": "In our tests on 16 doped crystals with gaps under 1 eV in r²SCAN, it missed 66 measured coefficients by 20 μV/K in the median, and nine in ten by under 70."}, "notes": ["BoltzTraP2 interpolated the bands from 178 k-points that symmetry leaves distinct, and misses further points near the edges by about 1 meV.", "In an intermetallic compound of a transition metal, HSE06 can make the gap far too wide.", "The undoped values hang on the gap, and the coefficient above all on the assumption that electrons and holes have the same relaxation time.", "Each mass is that of one parabolic band with as many holes and the same conductivity or Seebeck coefficient. Those are of the holes alone, and count the undoped crystal's own among them.", "While one sign of carrier conducts, the coefficient depends on how the relaxation time changes with energy, and not on its length. The second set of values has scattering in proportion to the density of states, which in doped crystals missed measurements by more, nearly always falling short, and sometimes had the wrong sign.", "The highest power factor is sought among the dopings of 10¹⁷ to 10²¹ per cm³ that give the coefficient the carriers' own sign, and leave the Fermi level within 0.5 eV of the gap.", "Doping only moves the Fermi level in the static crystal's bands, which is crude at 10²¹ per cm³. Phonon drag and polarons are left out, and whether the crystal can be so doped or so heated isn't calculated.", "The remaining notes are on the crystal's structure and ground state.", "The ground state's two gaps alone don't show whether spin–orbit coupling has inverted the bands.", "Without spin–orbit coupling, the gap in r²SCAN of a compound of Pb, Bi or Po can be far wider than the real one, as it is in PbTe and Bi₂Te₃."], "caution": "Some of these results are doubtful; see the notes after them.", "values": {"net_doping_per_cm3": [1e+18, 1e+19, 1e+20, 1e+21], "seebeck_coefficient_microvolt_per_K": {"300 K": [351, 231, 81, null], "600 K": [41, 146, 141, 42], "900 K": [8, 39, 151, 63]}, "seebeck_coefficient_with_scattering_by_density_of_states_microvolt_per_K": {"300 K": [353, 183, 50, null], "600 K": [217, 211, 98, 12], "900 K": [160, 161, 126, 21]}, "conductivity_over_relaxation_time_1e18_per_ohm_m_s": {"300 K": [0.093, 0.78, 7.3, null], "600 K": [1.1, 1.4, 7.1, 54], "900 K": [3.9, 4.0, 7.6, 53]}, "undoped_seebeck_coefficient_microvolt_per_K": {"300 K": 99, "600 K": 25, "900 K": 4}, "undoped_seebeck_coefficient_with_scattering_by_density_of_states_microvolt_per_K": {"300 K": 391, "600 K": 216, "900 K": 159}, "undoped_conductivity_over_relaxation_time_1e18_per_ohm_m_s": {"300 K": 0.044, "600 K": 1.1, "900 K": 3.9}, "undoped_carriers_of_each_sign_per_cm3": {"300 K": 3.7e+17, "600 K": 9.3e+18, "900 K": 3.4e+19}, "fermi_level_below_the_valence_band_top_eV": {"300 K": [-0.06, 0.01, 0.12, null], "600 K": [-0.06, -0.03, 0.1, 0.5], "900 K": [-0.03, -0.02, 0.08, 0.49]}, "conductivity_mass_in_electron_masses": {"300 K": [0.36, 0.36, 0.39, null], "600 K": [0.38, 0.38, 0.4, 0.52], "900 K": [0.41, 0.41, 0.42, 0.53]}, "seebeck_mass_in_electron_masses": {"300 K": [0.58, 0.58, 0.61, null], "600 K": [0.6, 0.6, 0.62, 0.7], "900 K": [0.62, 0.62, 0.63, 0.72]}, "highest_power_factor_over_relaxation_time_1e10_W_per_m_K2_s": {"300 K": 5.2, "600 K": 14, "900 K": 25}, "doping_at_that_power_factor_per_cm3": {"300 K": 4e+19, "600 K": 1e+20, "900 K": 3e+20}, "seebeck_coefficient_at_that_power_factor_microvolt_per_K": {"300 K": 129, "600 K": 125, "900 K": 112}, "gap_of_these_bands_eV": 0.24}, "structure": {"cell": {"a": 6.469}, "sites": [["Sc", "4a", 0, 0, 0], ["Pd", "4c", 0.25, 0.25, 0.25], ["Bi", "4b", 0.5, 0.5, 0.5]], "relaxed_in": "r²SCAN", "starting_structure": "a calculated one from the Materials Project"}, "ground_state": {"method": "r²SCAN", "program": "dft", "energy_above_hull_meV_per_atom": 0, "magnetic_order": "none"}, "notes_on_the_results": {"notes": ["The bands are r²SCAN's, corrected by a fit to HSE06's own levels at 58 k-points. Near the edges the fit misses a point that is left out of it by about 5 meV, on average.", "The bands have a gap of 0.24 eV, against a gap of 0.17 eV in r²SCAN with spin–orbit coupling.", "Within 0.3 eV of their top, the valence bands have maxima at Γ (one valley, shared by 2 bands).", "The undoped crystal's own electrons and holes change the coefficient by 10 μV/K or more up to 10¹⁸ per cm³ at 300 K, up to 10¹⁹ at 600 K and up to 10²⁰ at 900 K, and the second set's often at heavier doping and lower temperature too. Those values hang on the gap, and on giving electrons and holes the same relaxation time.", "A null Seebeck coefficient at one doping is where the Fermi level would lie over 0.5 eV beyond the gap, which wasn't calculated."]}, "run_times": {"this_property": ["r²SCAN+SOC single point with band energies, 7 runs (3 atoms, 7×7×7 k-mesh): from 8 s (bands at 6 k-points) to 17 s (bands at 83 k-points) on 4 vCPUs (AMD EPYC), summing to 76 s.", "Gaussian-process model of a hybrid's correction to the bands, 3 runs: 1 to 3 s each on 4 vCPUs (Intel Xeon), summing to 5 s.", "HSE06+SOC single point with band energies, 2 runs (3 atoms, 5×5×5 k-mesh, light settings): 42 s (bands at 28 k-points) and 46 s (bands at 20 k-points) on 16 vCPUs (AMD EPYC).", "BoltzTraP2, band interpolation and Boltzmann transport (3 atoms, 12 bands, 178 irreducible k-points): 25 s on 4 vCPUs (Intel Xeon).", "BoltzTraP2, band interpolation and search for valleys (3 atoms, 12 bands, 178 irreducible k-points): 27 s on 4 vCPUs (Intel Xeon).", "Together these used 32 vCPU-minutes."]}}